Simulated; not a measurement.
{"series": "The residual resistivity of Mo3Si (A15) with Mo on sites of Si", "what_changes": "their number", "about": "These values are gathered from the members' own records, and the series may have further members that aren't given here. A pair of members is compared in the methods that have both. The methods disagree on it if two put it in opposite orders, each by more than any stated margin, and it's otherwise too close to tell if one is within that margin. Signs are counted likewise. A percentage is null where the mean size is within the margin. Agreement between methods doesn't show that they're right.", "quantities": [{"quantity": "the residual resistivity, in µΩ·cm", "methods_and_checks": ["The Kubo–Greenwood formula on plane-wave DFT in VASP, with our own extrapolation from an added scattering rate η to none, in three random supercells of about 200 sites, with their atoms at rest after relaxations by a learned potential and then PBEsol. The cells' scatter leaves a value unsure by several per cent or more, in all the methods alike, so close members' order is unsure. We didn't calculate whether a crystal would hold so much disorder. We compared about 680 of our results with about 3 defects for each 100 sites, in PBEsol, with the dilute limit by another method and program, which they needn't match exactly. In hosts with ample carriers, about 530 defects with no spin gave a median of 0.99 times that limit, with four fifths between 0.78 and 1.22 times, and all between 0.3 and 2.5. Another 70 weak scatterers, whose limit is under 5 µΩ·cm, gave 0.8 to 2.3 times, and 34 that were run with spin 0.2 to 1.9. In semimetals and other hosts with few carriers, 46 gave 0.1 to 3.3 times. That leaves out the cases that we call unresolved and ten whose guests lay in another place, and no larger amount was compared. The functionals share these errors, so their spread is no bound on them. This method narrowly passed its lab check on crystals. r²SCAN (or PBEsol, for three with moments) was off by a factor of 1.32 on average, where our limit for passing is 1.35, against the measured residual resistivities of 21 crystals with 2 to 26% of vacancies or solutes. It gave 0.6 to 1.3 times the measured value, but 3.5 times for one nitride whose perfect crystal is unstable. It put in the right order all ten pairs that differ only in amount, and whose measured values differ by over 20%. None had interstitials or exchanged atoms, and none was of NiAl, TiN, Ru, Mo, Rh or Ir."], "members": [{"member": "3.1 for each 100 of all its sites, which is 12% of its Si sites", "r²SCAN": 58.1, "PBEsol": 60.4, "LDA": 60.3}, {"member": "6.2 for each 100 of all its sites, which is 25% of its Si sites", "r²SCAN": 71.4, "PBEsol": 71.9, "LDA": 71.1}, {"member": "12.0 for each 100 of all its sites, which is 48% of its Si sites", "r²SCAN": 71.2, "PBEsol": 71.3, "LDA": 70.9}], "agreement": {"margin": 2.0, "all methods": {"on_each_member's_sign": {"agree": 3, "disagree": 0}, "on_each_pair's_order": {"agree": 2, "disagree": 0, "too_close_to_tell": 1}}, "PBEsol against r²SCAN": {"on_each_member's_sign": {"agree": 3, "disagree": 0}, "on_each_pair's_order": {"agree": 2, "disagree": 0, "too_close_to_tell": 1}, "mean_difference": 0.967, "mean_absolute_difference_as_percent_of_the_mean_size": 1.4, "mean_absolute_difference_in_changes_between_members_as_percent_of_their_mean_size": 16.5}, "LDA against r²SCAN": {"on_each_member's_sign": {"agree": 3, "disagree": 0}, "on_each_pair's_order": {"agree": 2, "disagree": 0, "too_close_to_tell": 1}, "mean_difference": 0.533, "mean_absolute_difference_as_percent_of_the_mean_size": 1.4, "mean_absolute_difference_in_changes_between_members_as_percent_of_their_mean_size": 18.8}}}]}